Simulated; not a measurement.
{"property": "adsorption energy", "adsorbate": "EtSH", "adsorbate_name": "ethanethiol", "adsorbate_formula": "C2H6S", "surface": "a free monolayer of MoS₂", "series": ["Adsorption of H2S and the thiols, RSH, on a free monolayer of MoS₂, changing the group R", "Adsorption of ethyl compounds, EtX, on a free monolayer of MoS₂, changing the head group X", "Adsorption of EtSH on layered materials, changing the material"], "definition": "The energy of the slab with one adsorbate, less those of the relaxed clean slab and the free adsorbate, so that a negative one means binding. It has no zero-point, thermal or spin–orbit term.", "method": "Plane-wave PAW DFT, with a dipole correction and Gaussian smearing of 0.01 eV, extrapolated to none. r²SCAN+rVV10 relaxed the slabs at a cutoff of 570 eV with a shifted 2×2 mesh. rev-vdW-DF2, RPBE-D3, HSE06-D3 and ωB97M-V are self-consistent single points on those structures, at 510 eV (570 for ωB97M-V). D3 is the dftd3 library's, with zero damping for RPBE and Becke–Johnson damping for HSE06. The free adsorbate is in a box, at Γ, relaxed from a conformer that the learned potential OrbMol chose. The DFT code's cutoffs are the middle of a smooth edge, and its single points have its search for lower electronic states. The slab's runs have no spin, and that with the adsorbate was tested for a magnetic state.", "slab": "The sheet has the bulk crystal's lattice, and one atom is held so that it can't drift. Its cell has 32 S and 16 Mo, and one adsorbate on one side, which is 0.72 per nm².", "search": "The learned potential PET-MAD with D3 proposed poses from 80 starts and 48 further moves. DFT took a few steps in 10 trials, and went on to relax 4. The search was for the whole molecule, and didn't look for its reactions, whose products may lie much lower. Starts were put in contact, so a barrier may lie between the gas and a structure here.", "known_errors": "Against 9 measured energies of hydrocarbons, N₂ and CO on graphite or graphene, r²SCAN+rVV10 passed our check. It missed them by 0.01 eV on average (3% of their mean), and changes between like cases by 0.02 eV (7%). The other methods' errors in the energies were 6% in rev-vdW-DF2 and 6% in RPBE-D3. None of those adsorbates had S, so this case counts as unchecked. In 76 adsorptions of molecules on silicon and, less often, its oxide and nitride, mostly weak ones, the mean differences from our values corrected to CCSD(T) were 8% (0.05 eV) for r²SCAN+rVV10, 10% for rev-vdW-DF2, 12% for ωB97M-V, 15% for RPBE-D3 and 17% for HSE06-D3. In 70 random cases, two searches that were at least as thorough as this one differed by over 0.05 eV in five (by up to 1.2 eV, or about 50%), and in a sixth only one of them found a minimum with the molecule whole. So a lower structure is missed in a few per cent or more. In 25 cases, 1.3 to 2 times the area moved the energy by 0.02 eV on average (1%), and 0.19 at most. In 27 cases on nine crystalline faces, a slab half as thick again moved it by 0.01 eV on average (1%) and 0.08 at most, but on rutile TiO₂(110) the thickness moved it by up to 0.3 eV (12%).", "adsorption_energy_eV": {"r²SCAN+rVV10": -0.33, "rev-vdW-DF2": -0.33, "RPBE-D3": -0.38, "HSE06-D3": -0.48, "ωB97M-V": -0.39}, "agreement": "The 5 functionals agree on the sign. They span 0.15 eV, or 45% of r²SCAN+rVV10's value.", "in_r²SCAN+rVV10": {"geometry": {"about": "A bond here is a distance within 0.4 Å of the sum of two covalent radii, or 0.3 Å with H.", "binding": "No atom of it is within bonding distance of the surface, and it has no ordinary hydrogen bond.", "pair_that_comes_nearest_to_a_bond_ang": {"adsorbate H to surface S": 2.91}, "height_of_its_lowest_C_over_the_outermost_S_ang": 3.28, "largest_move_in_the_slab_but_for_H_ang": {"S": 0.01}, "shortest_distance_to_its_periodic_images_ang": 8.97}, "parts_of_the_energy_eV": {"straining_the_slab": 0.0, "straining_the_adsorbate": 0.0, "joining_the_two_in_those_shapes": -0.33}, "rVV10's_term_within_the_whole_eV": -0.23, "bader_charges_e": {"net_on_the_adsorbate's_atoms": 0.01}, "dipole_of_the_free_adsorbate_debye": 1.72, "shift_of_the_vacuum_level_on_adsorption_eV": 0.04, "structure": {"about": "In Å, from the slab's nearest atom, with z along the outward normal.", "cell_ang": [[12.693, 0.0, 0.0], [-6.346, 10.992, 0.0], [0.0, 0.0, 24.0]], "adsorbate": ["C -0.91 -0.87 3.55", "C -1.11 0.61 3.29", "S 0.41 1.60 3.39", "H -1.86 -1.40 3.49", "H -0.24 -1.30 2.81", "H -0.47 -1.04 4.54", "H -1.58 0.78 2.32", "H -1.77 1.06 4.04", "H 1.14 0.84 2.55"], "nearest_atoms_of_the_slab": ["S 0.00 0.00 0.00", "S -3.18 0.00 0.01", "S -1.59 2.75 0.01", "S 1.59 2.75 0.01", "S 3.17 0.00 0.01", "S -1.59 -2.75 0.01", "S 1.58 -2.75 0.01", "Mo -1.59 0.92 -1.55", "Mo 1.59 0.92 -1.55", "S -4.76 2.75 0.01"]}}, "orbital_levels_from_the_vacuum_eV": {"about": "A thin slab's edges differ from a thick crystal's, and may be those of either face. An empty level within 1.2 eV of the vacuum is left out.", "r²SCAN+rVV10": {"clean_slab_over_the_whole_zone": {"highest_filled": -6.16, "lowest_empty": -4.4}, "free_adsorbate": {"highest_filled": -5.78}, "clean_slab_on_the_mesh": {"highest_filled": -6.19, "lowest_empty": -4.34}, "with_the_adsorbate_on_the_mesh": {"highest_filled": -5.92, "lowest_empty": -4.37, "shares_of_those_on_the_adsorbate": [0.92, 0.0]}}, "HSE06": {"clean_slab_over_the_whole_zone": {"highest_filled": -6.38, "lowest_empty": -4.23}, "free_adsorbate": {"highest_filled": -6.4}, "clean_slab_on_the_mesh": {"highest_filled": -6.44, "lowest_empty": -4.16}, "with_the_adsorbate_on_the_mesh": {"highest_filled": -6.43, "lowest_empty": -4.23, "shares_of_those_on_the_adsorbate": [0.74, 0.0]}}}, "runs_below": "They are those on the slab with its adsorbate, and any that ran out of memory. The references' had like inputs, and are left out with their warnings. The first steps were stopped after six on purpose, which the DFT code can call a failure.", "run_times": ["search for poses with the learned potential PET-MAD-S 1.6.0 and D3 (57 atoms): 480 s on 16 vCPUs (AMD EPYC).", "r²SCAN+rVV10 first steps from several poses in the DFT code, 3 runs (57 atoms): 314 to 575 s each on 8 vCPUs (AMD EPYC).", "r²SCAN+rVV10 relaxation, 4 runs (57 atoms): 51 to 369 s each on 8 vCPUs (AMD EPYC).", "r²SCAN+rVV10 single point, 2 runs (57 atoms): 599 to 668 s each on 8 vCPUs (AMD EPYC).", "rev-vdW-DF2 and RPBE single points (57 atoms): 79 s on 8 vCPUs (AMD EPYC).", "HSE06 single point (57 atoms): 19 s on one H200.", "ωB97M-V single point (57 atoms): 41 s on one H200."]}